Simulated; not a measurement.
{"formula": "CaF2", "space_group": "Fm-3m", "property": "the optical frequencies, with the atoms that move in each", "method": {"name": "lattice dynamics at Γ, starting from the crystal as relaxed in rev-vdW-DF2", "program": "VASP 6.6.1", "run_in": "rev-vdW-DF2", "as_run": ["VASP calculated the vibrations at Γ from displacements in rev-vdW-DF2, for the relaxed crystal."], "in_general": "The harmonic frequencies at the zone centre of the primitive cell are calculated in the ground state's own method and magnetic order, for a metal or an insulator. They leave out the longitudinal shift, anharmonicity and the rest of the zone, so they can't show that a crystal is stable. Against 15 or more crystals' measurements, r²SCAN's and HSE06's highest frequency was typically 2 or 3% off, more if soft. Our DFT code gives the force constants, or VASP the forces on displaced atoms, from which our own scripts take them. The scripts impose the crystal's symmetry and the acoustic sum rule, and find the modes."}, "notes": ["VASP calculated the vibrations at Γ from displacements in rev-vdW-DF2, for the relaxed crystal."], "values": {"lowest_optical_vibration_at_Γ_in_cm⁻¹": 251, "highest_vibration_at_Γ_without_the_longitudinal_shift_in_cm⁻¹": 321}, "structure": {"cell": {"a": 5.456}, "sites": [["Ca", "4a", 0, 0, 0], ["F", "8c", 0.25, 0.25, 0.25]], "relaxed_in": "rev-vdW-DF2", "starting_structure": "a measured one from the Crystallography Open Database"}, "notes_on_the_results": {"notes": ["Optical vibrations at Γ in cm⁻¹, each with the element that has the largest share of its kinetic energy: 251 (×3, 51% F), 321 (×3, 100% F). In a polar crystal these are the transverse frequencies.", "Each element's frequency in cm⁻¹, if one of its atoms moved in every primitive cell, all in step, with the other atoms held, as a root mean square over sites and directions: Ca 175 and F 260. That leaves out the forces between an atom and its own copies, the nearest 3.9 Å away, so an atom that moved alone could be far faster. The root mean square of all the frequencies at Γ, with the three acoustic ones as zero, is 235 cm⁻¹."]}, "run_times": {"this_calculation": ["VASP, rev-vdW-DF2 forces in one displaced cell for Γ phonons, 2 runs (3 atoms, 6×6×6 k-mesh): 19 to 25 s each on 16 vCPUs (Intel Xeon)."]}}